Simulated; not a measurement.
{"formula": "K8As2Te", "space_group": "Immm", "property": "orbital make-up of the electronic states", "method": {"name": "r²SCAN+rVV10, with Löwdin's projections of the states", "program": "our DFT code", "known_error": "In our tests on 61 crystals, our DFT code and VASP agreed within 0.05 eV on a centre and 1 point on a share nine times in ten, but another choice of orbitals often changes a share by 10 to 60% of itself, and typically moves a centre by 0.1 eV, or by 0.3 for an early metal's d and 0.7 for a metal's p."}, "notes": ["Our DFT code projects the states on free atoms' orbitals, made orthogonal by Löwdin's method, and our own script averages over energy, so counts and shares are approximate.", "A shell's centre is the mean energy of the middle 80% of its filled states, over all its element's atoms, and its marks are the means around their 10% and 90% points. Its count includes its share of the bonds, so a formally empty shell has one too.", "Energies are from the valence-band top, and states are counted down to −17 eV. A shell may have gaps between its marks, so its centre is a mean and needn't be a level. Weight in a distant band can pull a mark far out, and the centre too.", "The shares of the highest filled and the lowest empty state are means over any states that are degenerate with them. Those within 0.3 eV can differ, since a flatter band nearby can outweigh that state.", "These states are calculated without spin–orbit coupling, which would split Te 5p.", "The remaining notes are on the crystal's structure and ground state.", "Without spin–orbit coupling, a narrow gap in r²SCAN+rVV10 of a compound of Sb, Te, Hg or Tl can be too wide as well as too narrow."], "caution": "Some of these results are doubtful; see the notes after them.", "structure": {"cell": {"a": 5.545, "b": 8.307, "c": 16.807}, "sites": [["K", "4g", 0, 0.2954, 0], ["K", "4i", 0, 0, 0.1713], ["K", "8l", 0, 0.2267, 0.3398], ["As", "4j", 0.5, 0, 0.3186], ["Te", "2b", 0, 0.5, 0.5]], "relaxed_in": "r²SCAN+rVV10", "starting_structure": "a calculated one from the Alexandria database"}, "values": {"filled_shells": {"K 3p": {"electrons_per_atom": 6.0, "centre_eV": -14.92, "lower_mark_eV": -15.7, "upper_mark_eV": -14.5}, "As 4s": {"electrons_per_atom": 1.8, "centre_eV": -8.41, "lower_mark_eV": -8.5, "upper_mark_eV": -8.4}, "As 4p": {"electrons_per_atom": 4.8, "centre_eV": -0.32, "lower_mark_eV": -0.7, "upper_mark_eV": 0.0}, "Te 5s": {"electrons_per_atom": 1.8, "centre_eV": -10.56, "lower_mark_eV": -10.6, "upper_mark_eV": -10.5}, "Te 5p": {"electrons_per_atom": 5.3, "centre_eV": -2.21, "lower_mark_eV": null, "upper_mark_eV": -1.8}}, "shares_within_0.3_eV_of_the_valence_band_top_percent": {"As 4p": 88, "Te 5p": 1, "the rest": 11}, "shares_within_0.3_eV_of_the_conduction_band_bottom_percent": {"As 4s": 13, "As 4p": 11, "Te 5s": 7, "Te 5p": 1, "the rest": 69}, "shares_of_the_highest_filled_state_percent": {"As 4p": 94, "the rest": 6}, "shares_of_the_lowest_empty_state_percent": {"As 4s": 15, "Te 5s": 8, "As 4p": 3, "the rest": 74}}, "ground_state": {"method": "r²SCAN+rVV10", "program": "our DFT code", "energy_above_hull_meV_per_atom": 2, "magnetic_order": "none"}, "notes_on_the_results": {"notes": ["Part of Te 5p lies far down, among the s bands, which pull its lower mark down to −2.5 eV, so that isn't given as a value.", "The highest energy at which K 3p holds most of the states is −14.37 eV, and the next band begins 3.75 eV above that.", "The rest of the states lies in shells that aren't named, such as most elements' outer s, or in no orbital, as between the atoms. At the conduction-band bottom it is so large that the named shells are a poor description. Most metals' empty p shells aren't projected on, so their neighbours' counts and shares take in part of that weight."]}, "run_times": {"this_property": ["Our DFT code, r²SCAN+rVV10 single point with density of states (11 atoms, 6×6×6 k-mesh, 11×11×11 k-mesh for the density of states): 70 s on 16 vCPUs (Intel Xeon)."]}}